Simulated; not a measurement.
{"formula": "ZrNiSi2", "space_group": "Cmcm", "property": "orbital make-up of the electronic states", "method": {"name": "r²SCAN, with Löwdin's projections of the states", "program": "our DFT code", "known_error": "In our tests on 61 crystals, our DFT code and VASP agreed within 0.05 eV on a centre and 1 point on a share nine times in ten, but another choice of orbitals often changes a share by 10 to 60% of itself, and typically moves a centre by 0.1 eV, or by 0.3 for an early metal's d and 0.7 for a metal's p."}, "notes": ["Our DFT code projects the states on free atoms' orbitals, made orthogonal by Löwdin's method, and our own script averages over energy, so counts and shares are approximate.", "A shell's centre is the mean energy of the middle 80% of its filled states, over all its element's atoms, and its marks are the means around their 10% and 90% points. Its count includes its share of the bonds, so a formally empty shell has one too.", "Energies are from the Fermi level, and states are counted down to −12 eV, or −17 for Zr 4d and Si 3p. A shell may have gaps between its marks, so its centre is a mean and needn't be a level. Weight in a distant band can pull a mark far out, and the centre too.", "Densities of states are of both spins, and are converged to about 5%, except beside narrow peaks and in dips. Those at the Fermi level are averaged over about 0.1 eV, so beside a steep edge they take in its tail.", "The rest of the states lies in shells that aren't named, such as most elements' outer s, or in no orbital, as between the atoms. Most metals' empty p shells aren't projected on, so their neighbours' counts and shares take in part of that weight."], "caution": "The crystal's structure or ground state is in some doubt; see the notes after the results.", "structure": {"cell": {"a": 3.696, "b": 16.478, "c": 3.816}, "sites": [["Zr", "4c", 0, 0.0954, 0.25], ["Ni", "4c", 0, 0.3284, 0.25], ["Si", "4c", 0, 0.4605, 0.25], ["Si", "4c", 0, 0.7486, 0.25]], "relaxed_in": "r²SCAN", "starting_structure": "a calculated one from the Alexandria database"}, "values": {"filled_shells": {"Zr 4d": {"electrons_per_atom": 3.2, "centre_eV": -2.99, "lower_mark_eV": -7.4, "upper_mark_eV": -0.7}, "Ni 3d": {"electrons_per_atom": 8.9, "centre_eV": -3.18, "lower_mark_eV": -4.9, "upper_mark_eV": -1.8}, "Si 3p": {"electrons_per_atom": 2.9, "centre_eV": -4.78, "lower_mark_eV": -9.0, "upper_mark_eV": -1.7}}, "states_at_the_fermi_level_per_eV_per_atom": 0.19, "mean_states_per_eV_per_atom_in_ranges_from_the_fermi_level": {"−1.5 to 0 eV": 0.34, "−0.3 to 0 eV": 0.16, "0 to 0.3 eV": 0.22, "0 to 1.5 eV": 0.42}, "shares_at_the_fermi_level_percent": {"Zr 4d": 58, "Si 3p": 16, "Ni 3d": 12, "the rest": 14}, "states_at_the_fermi_level_per_eV_per_atom_of_its_element": {"Zr 4d": 0.45, "Ni 3d": 0.094, "Si 3p": 0.062}}, "ground_state": {"method": "r²SCAN", "program": "our DFT code", "energy_above_hull_meV_per_atom": 9, "magnetic_order": "none"}, "notes_on_the_results": {"notes": ["Within 1.5 eV of the Fermi level the density of states, per eV and atom and averaged over about 0.1 eV, is highest (0.66) at the upper end of that range. Within 1.5 eV of the Fermi level it is lowest (0.15) at −0.15 eV.", "The remaining notes are on the crystal's structure and ground state.", "Learned potentials relaxed some other structures of this formula and put them higher, and DFT didn't calculate them, so one may still be lower."]}, "run_times": {"this_property": ["Our DFT code, r²SCAN single point with density of states (8 atoms, 900 k-points, 5,508-point k-mesh for the density of states): 32 s on 16 vCPUs (AMD EPYC)."]}}